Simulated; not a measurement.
{"formula": "La2AuInTe5", "space_group": "Cmc2_1", "property": "spin–orbit splittings at the band edges", "method": {"name": "r²SCAN with spin–orbit coupling", "program": "dft", "known_error": "In our tests on 11 semiconductors with no atom heavier than tellurium, r²SCAN's split-off energies were typically 5% under the measured ones (in Carrier and Wei, arXiv:cond-mat/0403409), while its gaps are usually too narrow, and its spin splittings have had only one test against measurement (Sakano et al., arXiv:1205.3005)."}, "notes": ["The bands, and so the gap, were made self-consistent with spin–orbit coupling, with no atom moved.", "Coordinates of k are in the reciprocal axes of the conventional cell.", "The remaining notes are on the crystal's structure and ground state.", "Without spin–orbit coupling, a narrow gap in r²SCAN+rVV10 of a compound of Sb, Te, Hg or Tl can be too wide as well as too narrow.", "With spin–orbit coupling a gap in r²SCAN+rVV10 is usually too narrow, so it needn't be nearer the real one than the gap without."], "caution": "The crystal's structure or ground state is in some doubt; see the notes after the results.", "values": {"r²SCAN_gap_without_the_coupling_eV": 0.59, "r²SCAN_gap_with_the_coupling_eV": 0.42, "valence_top_at": "Γ", "conduction_bottom_at": "near k = (0.01, 0, 0)", "valence_spin_splitting_meV": 0, "valence_spin_splitting_coefficient_α_eV_Å": 0.17, "conduction_spin_splitting_meV": 30, "conduction_spin_splitting_coefficient_α_eV_Å": 0.79}, "structure": {"cell": {"a": 4.493, "b": 19.534, "c": 13.108}, "sites": [["La", "4a", 0, 0.1186, 0], ["La", "4a", 0, 0.126, 0.379], ["Au", "4a", 0, 0.2608, 0.5666], ["In", "4a", 0, 0.4139, 0.2102], ["Te", "4a", 0, 0.0374, 0.6028], ["Te", "4a", 0, 0.3032, 0.3471], ["Te", "4a", 0, 0.3105, 0.0343], ["Te", "4a", 0, 0.3691, 0.6892], ["Te", "4a", 0, 0.4958, 0.3944]], "relaxed_in": "r²SCAN+rVV10", "starting_structure": "a calculated one from the Alexandria database"}, "ground_state": {"method": "r²SCAN+rVV10", "program": "dft", "energy_above_hull_meV_per_atom": 61, "magnetic_order": "none"}, "notes_on_the_results": {"notes": ["Without the coupling, neither edge is a threefold level that lies clear of the other bands, so no split-off energy is given.", "Spins at the valence edge: the band's two branches lie within 1 meV of each other. Near Γ they part by 2αk, with a linear coefficient α of 0.17 eV Å along [1 0 0] and next to nothing across it. The spins keep mostly to one axis, along [0 1 0]. Their component along it makes up 93% of their squared length, with each direction of k weighted by its splitting squared. Rashba's pattern makes up 76% of the spins' squared length, with the same weights.", "Spins at the conduction edge: the band's two branches lie 30 meV apart. The edge lies 0.019 Å⁻¹ from Γ, where time reversal makes them meet, and 7.3 meV lower than the band there. Near Γ they part by 2αk, with a linear coefficient α of 0.79 eV Å along [1 0 0] and next to nothing across it. The spins keep mostly to one axis, along [0 1 0]. Their component along it makes up 100% of their squared length, with each direction of k weighted by its splitting squared. Rashba's pattern makes up 51% of the spins' squared length, with the same weights.", "The remaining notes are on the crystal's structure and ground state.", "The ground state's band edges weren't searched for again with spin–orbit coupling, so its gap with that may be too wide."]}, "run_times": {"this_property": ["r²SCAN single point, 2 runs (18 atoms): 20 s (20 k-points) and 44 s (80 k-points) on 4 vCPUs (AMD EPYC).", "r²SCAN single point with band energies, 4 runs (18 atoms, 80 k-points): from 16 s (bands at 4 k-points) to 34 s (bands at 50 k-points) on 16 vCPUs (AMD EPYC), summing to 93 s.", "r²SCAN+SOC single point with band energies (18 atoms, 24 k-points, with a search for the band edges over many further k-points): 3.1 min on 16 vCPUs (AMD EPYC).", "Together these used 79 vCPU-minutes."]}}